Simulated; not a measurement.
{"material": "amorphous SiO₂/largely crystalline HfO₂ with an oxide layer of 75% Ba and 25% W", "family": "dipole layers between amorphous silica and largely crystalline hafnia", "design": {"dopant": "W", "codopant": "Ba", "share": 75}, "added_cations_1e14_per_cm2": {"Ba": 5.44, "W": 1.81}, "method": "Learned potentials made this structure. NEP89 quenched the two films, and PET-MAD relaxed them, and then, with every mass set to 25 u, melted the middle of the stack at 5000 K, held it at 3200 K for 4.5 ps, cooled it to 1400 K in 9 ps and then to 100 K, and relaxed it. r²SCAN at 500 eV (PAW, Γ point, dipole correction) then relaxed it for up to 12 steps, towards 0.12 eV/Å. Atoms tagged 0 stayed where the potentials put them, and those tagged 2 moved as one body. The undoped stacks' and crystalline oxides' values were calculated beforehand in the DFT code, with the same PAW files. A threshold shift is the vacuum step of a blank, which is the same stack with a layer of HfO₂, less this stack's.", "check_against_measurements": "This method missed its check: for six elements, differences between mean shifts were 0.32 V off, where 0.25 was allowed and predicting no change gives 0.44. That supports a large change's direction, and not its size. The other quantities are unchecked. No measured shift was compared for Ba. No measured shift was compared for W.", "limits": "There is no silicon channel, gate metal or fixed charge, and the layer was put at the interface by hand. The potentials have no explicit long-range electrostatics. PET-MAD's energies favour large dipoles more than r²SCAN's do, so it probably exaggerates differences between layers. The slab's free faces can set its gap. The melt's height is fixed by an assumed volume for each oxide, which the added thickness mostly repeats.", "note": "This is one small glass. Its step scatters from glass to glass by 0.6 to 1.2 V, depending on the layer, so only the mean of many is a prediction. A state's shares are as the DFT code divides it among the atoms, and another division would give other shares.", "zero_of_the_shifts": "The blank only adds HfO₂ to HfO₂, which should shift nothing, yet its vacuum step lies 0.26 ± 0.05 V from that of the stack with no layer, for an unknown cause. So the zero of these shifts is unsure by about that much, and those from the blank were mostly more negative than the measured ones.", "threshold_shift_of_all_cells_V": {"mean": -1.109, "standard_error": 0.077, "cells": 126, "mean_from_the_stack_with_no_layer": -0.844}, "r2SCAN": {"vacuum_step_hafnia_less_silica_eV": -1.367, "slab_gap_eV": 3.141, "highest_filled_state_shares": {"O": 0.95, "Si": 0.04, "Hf": 0.0, "W": 0.0, "Ba": 0.01}, "lowest_empty_state_shares": {"O": 0.43, "Si": 0.0, "Hf": 0.06, "W": 0.48, "Ba": 0.04}, "threshold_shift_V": -0.307, "largest_force_left_eV_per_angstrom": 0.675, "dopants": {"Ba": {"effective_coordination_number": 6.12, "oxygen_bond_angstrom": 2.743, "share_of_its_oxygens_on_Si": 0.42, "share_of_its_oxygens_on_Hf": 0.48}, "W": {"effective_coordination_number": 4.45, "oxygen_bond_angstrom": 1.836, "share_of_its_oxygens_on_Si": 0.0, "share_of_its_oxygens_on_Hf": 0.56}}, "Si_O_Si_bridges": 44, "oxygens_on_one_Si": 8, "O_O_bonds": 0}, "structure_from_the_learned_potentials": {"cell_angstrom": [10.5, 10.5, 30.0], "elements": "O O O Si O O O Si Si Si O O O O Si O O O O O O O O O O Si Si O O O Si Si O Si O O Si O O O Si Si Si O Si O O Si O O O O O O O O Si O Si O O Si Si O Si O Si Si O Si O O O Hf O O Hf O O Hf O O O Hf O O Hf Hf Hf O O Hf Hf O O O Hf Hf O O O O O O O Hf O Hf Hf Hf O O O O O O O Hf O O Hf O O Hf O Hf O O O Hf Hf O Hf O O O O O O O O Hf Hf O W Ba O O O O O Ba O O O O Ba O Ba O W Ba O Ba", "tags": "10011101101011011000001010011010111000100000101001110010001011000011011122122111111212222111221121222212211112121222111122112111111121211222212111111111111111111111", "positions_angstrom": [[6.564, 9.677, 13.03], [8.244, 7.063, 5.225], [1.873, 1.411, 7.044], [3.62, 5.543, 10.957], [3.498, 5.757, 12.51], [2.292, 6.103, 10.189], [1.326, 9.439, 7.313], [6.426, 6.14, 10.724], [10.089, 2.666, 9.73], [7.905, 9.722, 8.52], [6.763, 5.14, 11.881], [9.821, 8.393, 6.503], [6.431, 1.468, 11.94], [2.323, 2.948, 13.013], [4.308, 3.884, 6.433], [2.877, 0.883, 11.588], [4.893, 6.217, 10.18], [9.495, 9.501, 8.85], [7.973, 9.884, 5.309], [5.726, 4.216, 5.71], [7.394, 2.097, 5.577], [3.8, 10.243, 7.538], [0.536, 1.168, 12.514], [7.485, 3.846, 7.626], [7.456, 5.958, 9.419], [7.238, 3.66, 6.013], [0.405, 1.994, 6.793], [1.068, 2.738, 10.476], [6.583, 7.73, 11.311], [1.698, 5.361, 7.78], [6.244, 1.014, 10.372], [2.68, 9.256, 8.161], [3.937, 3.922, 10.607], [3.577, 10.119, 10.908], [9.263, 1.604, 10.652], [7.784, 0.582, 7.639], [1.443, 4.853, 6.249], [3.001, 4.612, 5.739], [5.965, 5.206, 14.911], [8.394, 4.509, 5.235], [8.338, 4.94, 8.484], [3.43, 1.327, 7.433], [1.965, 6.646, 8.719], [0.536, 7.417, 8.776], [7.066, 0.693, 13.249], [4.382, 4.26, 8.037], [9.344, 4.129, 9.537], [0.031, 8.687, 7.906], [7.431, 8.528, 7.481], [2.56, 9.551, 9.771], [4.932, 0.102, 10.234], [8.651, 0.852, 13.152], [0.649, 3.451, 6.156], [0.347, 5.81, 5.446], [6.044, 2.489, 9.658], [4.195, 2.248, 6.346], [9.213, 5.822, 5.761], [9.158, 5.789, 7.388], [6.432, 6.735, 14.807], [9.852, 1.128, 5.913], [5.43, 7.527, 13.736], [1.746, 2.059, 11.846], [8.248, 0.815, 6.085], [3.086, 7.684, 8.1], [8.273, 8.459, 6.066], [10.147, 2.132, 8.188], [5.659, 8.479, 12.441], [4.601, 3.223, 9.302], [3.798, 1.894, 8.906], [9.658, 0.547, 11.887], [4.135, 8.975, 11.99], [7.271, 10.324, 9.888], [9.213, 1.049, 22.5], [5.289, 9.885, 23.2], [6.172, 7.387, 16.273], [4.015, 2.743, 24.398], [5.488, 6.206, 22.888], [8.563, 8.843, 19.305], [9.481, 7.982, 21.978], [3.175, 4.734, 20.46], [4.554, 4.276, 18.85], [9.849, 5.959, 20.609], [2.667, 10.311, 19.784], [2.909, 7.768, 24.144], [4.785, 1.243, 18.504], [1.121, 4.419, 22.705], [5.382, 2.673, 22.858], [7.842, 1.006, 24.036], [0.451, 6.415, 22.688], [6.588, 1.372, 14.631], [6.65, 2.959, 17.462], [3.494, 2.893, 17.772], [2.668, 4.422, 24.007], [3.47, 9.723, 24.593], [9.032, 3.904, 22.228], [7.132, 7.032, 21.817], [0.05, 2.617, 22.965], [1.236, 1.263, 19.57], [6.088, 8.154, 23.689], [6.937, 5.993, 24.385], [3.875, 4.326, 22.362], [6.403, 4.391, 22.481], [4.781, 6.027, 20.765], [8.803, 9.527, 23.998], [1.214, 8.363, 23.235], [9.427, 3.986, 20.179], [0.302, 2.62, 20.804], [6.059, 1.23, 16.584], [4.275, 0.905, 20.411], [8.064, 7.627, 23.559], [2.889, 2.477, 20.094], [9.211, 2.676, 24.517], [10.132, 1.25, 18.348], [1.538, 2.752, 24.57], [1.639, 6.177, 24.449], [1.193, 0.76, 23.029], [5.221, 9.647, 20.98], [8.146, 7.05, 20.156], [7.43, 0.245, 17.9], [3.499, 8.232, 18.539], [10.3, 9.856, 22.436], [3.942, 7.796, 22.486], [10.498, 10.274, 20.486], [6.386, 3.539, 19.339], [6.226, 0.063, 24.775], [3.464, 10.032, 17.487], [4.267, 1.961, 16.126], [0.945, 6.328, 16.678], [6.298, 7.682, 19.159], [4.58, 7.903, 20.16], [8.725, 0.504, 19.37], [2.711, 9.63, 15.818], [7.975, 4.319, 23.883], [8.775, 7.105, 17.263], [6.506, 0.944, 22.471], [2.011, 6.267, 21.0], [1.993, 4.36, 18.683], [6.736, 2.758, 24.366], [9.367, 6.052, 23.895], [3.892, 0.946, 22.522], [4.094, 6.034, 24.407], [7.036, 8.678, 17.497], [2.768, 1.142, 24.168], [5.402, 2.565, 20.799], [9.593, 8.101, 15.899], [8.114, 4.637, 16.192], [8.042, 6.855, 14.515], [2.547, 3.95, 16.29], [2.17, 1.328, 17.712], [0.075, 7.743, 14.414], [10.008, 4.36, 18.246], [4.919, 3.61, 13.286], [0.222, 9.023, 16.878], [0.026, 3.738, 15.778], [9.733, 9.511, 11.603], [8.281, 9.307, 15.784], [0.876, 7.834, 19.123], [7.627, 5.085, 19.551], [9.279, 7.216, 12.13], [8.062, 2.397, 19.889], [0.953, 4.598, 17.055], [1.448, 1.472, 15.058], [5.374, 9.798, 16.869], [2.788, 7.294, 14.562]]}, "structure_after_r2SCAN": {"cell_angstrom": [10.5, 10.5, 30.0], "elements": "O O O Si O O O Si Si Si O O O O Si O O O O O O O O O O Si Si O O O Si Si O Si O O Si O O O Si Si Si O Si O O Si O O O O O O O O Si O Si O O Si Si O Si O Si Si O Si O O O Hf O O Hf O O Hf O O O Hf O O Hf Hf Hf O O Hf Hf O O O Hf Hf O O O O O O O Hf O Hf Hf Hf O O O O O O O Hf O O Hf O O Hf O Hf O O O Hf Hf O Hf O O O O O O O O Hf Hf O W Ba O O O O O Ba O O O O Ba O Ba O W Ba O Ba", "tags": "10011101101011011000001010011010111000100000101001110010001011000011011122122111111212222111221121222212211112121222111122112111111121211222212111111111111111111111", "positions_angstrom": [[6.432, 9.73, 13.041], [8.244, 7.063, 5.225], [1.873, 1.411, 7.044], [3.588, 5.476, 10.977], [3.331, 5.586, 12.525], [2.306, 6.095, 10.179], [1.326, 9.439, 7.313], [6.478, 6.262, 10.671], [10.014, 2.617, 9.733], [7.905, 9.722, 8.52], [7.131, 5.428, 11.839], [9.821, 8.393, 6.503], [6.485, 1.497, 11.888], [1.782, 2.632, 13.216], [4.308, 3.884, 6.433], [2.954, 1.045, 11.514], [4.9, 6.144, 10.29], [9.495, 9.501, 8.85], [7.973, 9.884, 5.309], [5.726, 4.216, 5.71], [7.394, 2.097, 5.577], [3.8, 10.243, 7.538], [0.572, 0.549, 12.147], [7.485, 3.846, 7.626], [7.411, 6.006, 9.305], [7.238, 3.66, 6.013], [0.405, 1.994, 6.793], [0.937, 2.69, 10.558], [6.521, 7.886, 11.122], [1.698, 5.361, 7.78], [6.252, 1.039, 10.331], [2.68, 9.256, 8.161], [3.894, 3.874, 10.602], [3.571, 10.194, 10.89], [9.179, 1.496, 10.582], [7.784, 0.582, 7.639], [1.443, 4.853, 6.249], [3.001, 4.612, 5.739], [5.738, 5.028, 14.638], [8.394, 4.509, 5.235], [8.338, 4.94, 8.484], [3.43, 1.327, 7.433], [1.965, 6.646, 8.719], [0.536, 7.417, 8.776], [7.096, 0.693, 13.174], [4.382, 4.26, 8.037], [9.291, 4.103, 9.564], [0.031, 8.687, 7.906], [7.431, 8.528, 7.481], [2.546, 9.607, 9.763], [4.944, 0.124, 10.22], [8.706, 0.75, 13.071], [0.649, 3.451, 6.156], [0.347, 5.81, 5.446], [6.052, 2.514, 9.623], [4.195, 2.248, 6.346], [9.213, 5.822, 5.761], [9.158, 5.789, 7.388], [6.28, 6.534, 14.583], [9.852, 1.128, 5.913], [5.412, 7.415, 13.479], [1.554, 1.861, 11.866], [8.248, 0.815, 6.085], [3.086, 7.684, 8.1], [8.273, 8.459, 6.066], [10.147, 2.132, 8.188], [5.618, 8.527, 12.325], [4.597, 3.221, 9.296], [3.798, 1.894, 8.906], [9.525, 0.277, 11.683], [4.076, 9.028, 11.948], [7.246, 10.332, 9.857], [8.958, 0.881, 22.112], [5.035, 9.718, 22.813], [5.902, 7.24, 15.999], [3.761, 2.575, 24.011], [5.234, 6.038, 22.5], [8.285, 8.814, 19.073], [9.237, 7.83, 21.592], [2.895, 4.489, 20.095], [4.204, 4.095, 18.49], [9.637, 5.822, 20.257], [2.376, 10.205, 19.267], [2.654, 7.601, 23.757], [4.457, 1.108, 18.102], [0.866, 4.251, 22.318], [5.128, 2.505, 22.47], [7.588, 0.838, 23.649], [0.197, 6.247, 22.3], [6.711, 1.442, 14.554], [6.304, 2.876, 17.21], [3.29, 2.809, 17.199], [2.414, 4.254, 23.62], [3.215, 9.556, 24.206], [8.779, 3.756, 21.857], [6.89, 6.861, 21.437], [-0.204, 2.449, 22.577], [0.991, 1.227, 19.133], [5.834, 7.987, 23.302], [6.683, 5.826, 23.998], [3.62, 4.158, 21.975], [6.149, 4.224, 22.093], [4.559, 5.795, 20.377], [8.548, 9.359, 23.611], [0.96, 8.196, 22.848], [9.145, 3.882, 19.803], [-0.031, 2.474, 20.409], [5.859, 1.1, 16.35], [3.974, 0.768, 20.033], [7.809, 7.46, 23.172], [2.574, 2.279, 19.998], [8.957, 2.508, 24.13], [9.847, 1.137, 17.928], [1.283, 2.584, 24.183], [1.385, 6.01, 24.061], [0.938, 0.592, 22.642], [4.889, 9.488, 20.588], [7.934, 6.949, 19.784], [7.189, 0.126, 17.609], [3.266, 8.043, 18.186], [10.046, 9.688, 22.049], [3.688, 7.628, 22.099], [10.307, 10.196, 20.112], [6.093, 3.517, 19.063], [5.972, -0.105, 24.388], [3.23, 9.881, 17.18], [4.132, 1.869, 15.658], [0.495, 6.174, 16.387], [6.062, 7.542, 18.832], [4.341, 7.688, 19.803], [8.493, 0.429, 19.066], [2.385, 9.427, 15.574], [7.72, 4.152, 23.496], [8.465, 6.984, 17.162], [6.251, 0.777, 22.084], [1.797, 6.084, 20.555], [1.637, 3.884, 18.309], [6.482, 2.591, 23.979], [9.113, 5.884, 23.508], [3.638, 0.779, 22.135], [3.839, 5.866, 24.019], [6.8, 8.538, 17.189], [2.514, 0.974, 23.781], [5.141, 2.39, 20.414], [9.364, 7.831, 15.703], [7.899, 4.17, 15.693], [7.932, 6.59, 14.456], [2.435, 4.19, 15.973], [1.94, 1.296, 17.263], [-0.073, 7.618, 14.247], [9.699, 4.223, 17.845], [4.364, 3.288, 13.327], [-0.072, 8.882, 16.665], [-0.081, 3.441, 15.454], [9.266, 9.25, 11.474], [8.079, 9.077, 15.5], [0.643, 7.779, 18.847], [7.378, 4.997, 19.246], [9.303, 6.852, 12.016], [7.761, 2.322, 19.512], [0.69, 4.429, 16.712], [0.495, 0.708, 14.975], [5.125, 9.674, 16.525], [2.786, 7.008, 14.614]]}, "run_times": ["melt and quench of 2 cells with the learned potential PET-MAD, 64 runs (164 atoms): 1,806 to 5,911 s each on 4 vCPUs (AMD EPYC, Intel Xeon).", "r²SCAN relaxation, 127 runs (164 atoms): 127 to 850 s each on 16 vCPUs (AMD EPYC, Intel Xeon).", "HSE06 single point, 4 runs (164 atoms): 457 to 719 s each on 16 vCPUs (AMD EPYC)."]}